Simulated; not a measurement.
{"formula": "Y2Rh12P7", "space_group": "P-3", "property": "optical response and colour of a metal", "method": {"name": "r²SCAN", "program": "dft", "known_error": "In our tests on 21 metals, its reflectance near 633 nm missed the measured one by 4 percentage points in the median, but by 19 to 28 in copper, TiN and AuAl₂, and in an earlier test by 38 in VN."}, "notes": ["The spectrum is that of independent particles, without local fields or spin–orbit coupling. The free electrons' damping isn't calculated, but taken as 0.1 eV. The transitions between bands are smeared by 0.1 eV, and their lifetimes, which would smooth peaks and dips, are left out.", "A reflectance is a flat surface's at normal incidence, and the colour is that of its mirror reflection in daylight. They and ε are means over polarisations. The film is free-standing and has that mean ε, and the sunlight is AM1.5G. The sphere is far smaller than the wavelength, and a value for a range is a mean over photon energy.", "The lowest plasmon is taken as the first energy at which ε₁ rises through zero with an ε₂ under 2, or under 5 if that zero is sharp. The strongest peak of energy loss can lie far higher. Over 8 eV ε₁ often grazes zero, so the plasmon can be many eV wide, and another zero could have counted. Its energy hasn't been tested against measurement."], "values": {"unscreened_plasma_energy_of_free_electrons_eV": 2.34, "least_unscreened_plasma_energy_over_polarisations_eV": 1.93, "polarisation_of_plasmon_and_onset": "along c", "lowest_plasmon_eV": 20.56, "interband_onset_eV": null, "reflectance_percent": {"450 nm": 50, "550 nm": 49, "633 nm": 51, "650 nm": 51}, "permittivity_at_633_nm": {"ε1": 6.1, "ε2": 21}, "interband_ε2": {"0.5 eV": 43, "0.75 eV": 31, "1 eV": 27, "1.25 eV": 23, "1.5 eV": 21, "2 eV": 21, "3 eV": 13, "5 eV": 9.1}, "colour_CIELAB": {"L*": 76, "a*": 0, "b*": 0, "C*": 0}, "sunlight_absorbed_by_an_opaque_piece_percent": 48, "daylight_through_a_10_nm_film_percent": 22, "width_of_hyperbolic_range_eV": 0.0, "absorption_of_a_small_sphere_in_water_um2_per_um3": {"400 to 700 nm": 13, "700 to 1350 nm": 5.2}, "mean_interband_ε2_from_800_to_2500_nm": 27}, "structure": {"cell": {"a": 9.522, "c": 3.855}, "sites": [["Y", "2d", "1/3", "2/3", 0.2492], ["Rh", "6g", 0.0675, 0.4494, 0.7495], ["Rh", "6g", 0.1093, 0.2611, 0.25], ["P", "1a", 0, 0, 0], ["P", "6g", 0.1194, 0.7141, 0.745]], "relaxed_in": "r²SCAN", "starting_structure": "a calculated one from the Materials Project"}, "ground_state": {"method": "r²SCAN", "program": "dft", "energy_above_hull_meV_per_atom": 19, "magnetic_order": "none"}, "notes_on_the_results": {"notes": ["The free electrons' plasma energy is 2.34 eV (1.9 across c and 3.0 along c). The plasmon is given for light polarised along c, where the crystal conducts best. That polarisation's ε₁ first rises through zero at 1.10 eV, but with an ε₂ of 19 that is too damped to count as a plasmon. The lowest zero that is sharp, or has little loss, is the plasmon at 20.56 eV.", "For light polarised along c, the ε₂ of the transitions between bands is already over 1 at 0.3 eV, the lowest energy that is looked at, so no onset is given. A clear window, in which it stays under 1 just above the plasmon, is looked for only where the plasmon lies under 5 eV.", "At 633 nm, depending on the polarisation, it reflects 53% across c and 45% along c, a contrast of 9 points by the unrounded values.", "The absorption of a small sphere of it in water has no strong, clear peak between 0.5 and 5 eV, but rises to 47 μm² per μm³ by 5 eV. The sphere's plasmon needs ε₁ near −3.5 and a small ε₂.", "From 2.64 eV to 3.21 eV, ε₁ is negative for one polarisation and positive for another, and that is the widest of several such stretches. But to count as hyperbolic it has to be larger in size than ε₂ in both, and no such range is 0.05 eV wide. Within that stretch it comes nearest at 2.96 eV, where ε is −2.4 + 16i across c and 4.3 + 11i along c."]}, "run_times": {"this_property": ["r²SCAN single point with independent-particle optics (21 atoms, 275 k-points, 295 bands, k·p interpolation between the k-points): 87 s on 16 vCPUs (AMD EPYC)."]}}